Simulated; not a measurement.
{"title": "On fluorinated α-Al₂O₃(0001), with 10.2 F per nm², one Al atom takes 1 dmae in exchange for the surface's halide", "sort": "ligand exchange", "process": "A model of a step in thermal atomic layer etching. Materials and reagents are varied systematically, so this pair needn't be a known or workable etch.", "surface": "fluorinated α-Al₂O₃(0001), with 10.2 F per nm². The reacting atom is one of the top Al atoms, chosen for its bonds to F. As prepared it has 2 O and 2 F as neighbours, of which 1 F is terminal. But the starting surface here is a rebuilt form that a search found, 0.97 eV below the prepared one in r²SCAN+rVV10, in which the Al atom has moved 5.5 Å and has 3 F and 3 O as neighbours.", "notation": "Each energy is that of its equation's right side less the left, so it's negative where energy is released. What isn't in square brackets is a gas. dmae is 2-dimethylaminoethoxide.", "series": [{"series": "On fluorides and fluorinated surfaces, a metal atom takes 1 dmae in exchange for the surface's halide", "what_changes": "the surface", "here": "fluorinated α-Al₂O₃(0001), with 10.2 F per nm²"}, {"series": "On fluorinated α-Al₂O₃(0001), with 10.2 F per nm², one Al atom takes 1 of an anionic ligand in exchange for the surface's halide", "what_changes": "the ligand", "here": "dmae"}, {"series": "On fluorinated α-Al₂O₃(0001), with 10.2 F per nm², one Al atom takes one dmae after another", "what_changes": "their number", "here": 1}], "method": {"slab": "The slab was cut from the bulk crystal, with 4 Al–O₃–Al layers, of which the lowest is held. Some of the top layer's O were each exchanged for two F, at places that were sought with the learned potential PET-MAD and ranked in r²SCAN+rVV10. Its back has the same ending, which is held too. For this record DFT relaxed all but the 42 held atoms of the slab's 154 (Al₅₆O₇₀F₂₈), in a periodic cell of 12.58 by 12.58 Å at 120° (1.37 nm²) that is 30 Å high.", "dft": "Plane-wave PAW DFT in our DFT code, with a cutoff of 570 eV (around which the plane waves fade out), the Γ point alone, Gaussian smearing of 0.02 eV and a dipole correction. Each gas is one molecule in a box, at the same cutoff. Structures were converged on r²SCAN+rVV10's own forces, to 0.03 eV/Å unless a doubt says otherwise, by our optimiser, in which a learned potential only chooses the next point. Each energy is then a single point with a search for lower electronic states, magnetic ones included. The values in HSE06-D3(BJ), rev-vdW-DF2, RPBE and ωB97M-V are such single points on r²SCAN+rVV10's structures, and not those methods' own minima or saddles. RPBE has no dispersion term, so can put a state that dispersion binds, as it does a large adsorbed molecule, far too high.", "search": "Each changed surface was searched with the potential PET-MAD-S 1.6, learned from r²SCAN without spin, with D3(BJ) added, in 624 to 720 relaxations from random starts, short hot dynamics, ligands placed anew and hops of anions. Only forms in which every ligand is whole and bonded to the reacting atom, and no other metal atom has moved by over 1.6 Å, were counted. Those counts include a deeper search, from new starts and with more moves of anions, for the starting surface, the surface with 1 dmae on its Al atom and 1 F fewer and the surface without its Al atom and 3 F. The prepared surface stays the start unless DFT puts another form over 0.1 eV lower. A further search began from a form of the state before that DFT had relaxed. The vacancy was also searched without the limit on moves, which found nothing over 0.1 eV below the given form. More starts were then made from these states' forms and their relatives' (with other ligands, or more or fewer, on this slab or a like one), and most were first relaxed and ranked with a second learned potential. Such a start led DFT to the given form of [the starting surface] and [the surface without its Al atom and 3 F]. This record's counts and times leave out that ranking, and the starts that weren't kept. Molecules' shapes and spins were searched with the learned potential OrbMol-v2. DFT relaxed the lowest one or few of each, and its own lowest is given. A lower form may exist."}, "known_errors": ["This sort missed our check against the temperatures at which chlorosilanes and TiCl₄ begin to etch fluoride powders, which tests only an order. Over 17 cases, the energy of an atom's whole removal from one flat face in r²SCAN+rVV10 put 28 of 38 like pairs (74%) in the measured order, where the mark was 75% and chance gives 50%. Those cases rest on seven slabs, and no other ligand or sort of surface was tested.", "A search with twice the effort and another seed led DFT to a form of one of the changed surfaces over 0.1 eV lower in 11 of 46 repeated cases (by up to 1.33 eV). Those repeats were made without any deeper search. On halides, slabs with 1.5 to 2.1 times the atoms changed 12 cases' energies by 0.076 eV on average (2.1% of their mean size), and by at most 0.22. VASP, on the same structures and where it found the same total moments, changed 26 cases' energies by 0.035 eV on average (1.3% of their mean size), and by at most 0.18. A finer k-mesh changed 24 cases' energies by 0.007 eV on average (0.2% of their mean size), and by at most 0.08.", "With two or more ligands on the atom, one search alone can miss a far lower form. ", "Molecules and crystals passed our check of the changes between like cases, against measured or tabulated enthalpies, which include the vibrations that these energies lack. r²SCAN+rVV10's mean errors, with their shares of the enthalpies' mean size, were 0.17 eV (5%) for 19 sublimations of halides, 0.10 eV (9%) for 13 gaseous dimers and adducts, 0.31 eV (33%) for 9 gas reactions that each exchange two to four F for Cl (half of it from InF₃ alone) and 0.33 eV (35%) for 4 reactions that form gaseous acetylacetonates. In the first two groups its values mostly lie above the enthalpies. On r²SCAN+rVV10's structures the four shares were 4, 8, 50 and 52% in HSE06-D3(BJ); 11, 10, 39 and 46% in rev-vdW-DF2; 43, 42, 41 and 53% in RPBE; 4, 5, 35 and 24% in ωB97M-V.", "Energies are electronic ones, extrapolated to no smearing, with no zero-point, thermal or entropy terms and no spin–orbit coupling. They hold for this slab and coverage, and the slab's size wasn't varied for this case.", "These are differences between minima. No barrier was calculated, nor any decomposition of the ligands, and each gas is the one written molecule, though some would condense or form larger ones."], "values": [{"quantity": "energy to take up the last ligand from its acid", "definition": "[the starting surface] + Hdmae → [the surface with 1 dmae on its Al atom and 1 F fewer] + HF", "eV": {"r²SCAN+rVV10": -2.04, "HSE06-D3(BJ)": -2.14, "rev-vdW-DF2": -1.94, "RPBE": -1.05, "ωB97M-V": -2.14}, "agreement": "The 4 methods with dispersion agree on the sign, and span 0.20 eV, or 10% of r²SCAN+rVV10's value. RPBE, without dispersion, has the same sign as r²SCAN+rVV10."}, {"quantity": "energy for the atom to leave with its ligands", "definition": "[the surface with 1 dmae on its Al atom and 1 F fewer] → [the surface without its Al atom and 3 F] + AlF₂(dmae)", "eV": {"r²SCAN+rVV10": 5.59, "HSE06-D3(BJ)": 5.55, "rev-vdW-DF2": 5.05, "RPBE": 3.4, "ωB97M-V": 5.55}, "agreement": "The 4 methods with dispersion agree on the sign, and span 0.54 eV, or 10% of r²SCAN+rVV10's value. RPBE, without dispersion, has the same sign as r²SCAN+rVV10."}, {"quantity": "energy for the atom to leave as its plain halide", "definition": "[the starting surface] → [the surface without its Al atom and 3 F] + AlF₃", "eV": {"r²SCAN+rVV10": 4.46, "HSE06-D3(BJ)": 4.29, "rev-vdW-DF2": 3.89, "RPBE": 2.86, "ωB97M-V": 4.3}, "agreement": "The 4 methods with dispersion agree on the sign, and span 0.57 eV, or 13% of r²SCAN+rVV10's value. RPBE, without dispersion, has the same sign as r²SCAN+rVV10."}, {"quantity": "energy of the whole removal from this site", "definition": "[the starting surface] + Hdmae → [the surface without its Al atom and 3 F] + AlF₂(dmae) + HF", "eV": {"r²SCAN+rVV10": 3.55, "HSE06-D3(BJ)": 3.41, "rev-vdW-DF2": 3.11, "RPBE": 2.35, "ωB97M-V": 3.41}, "agreement": "The 4 methods with dispersion agree on the sign, and span 0.44 eV, or 12% of r²SCAN+rVV10's value. RPBE, without dispersion, has the same sign as r²SCAN+rVV10."}], "states": {"about": "All of these are r²SCAN+rVV10's, unless a key names another method. An atom's number is its place in the cell, and a bonded neighbour is any atom within about 1.3 times the sum of the covalent radii. A slab's gap and edges are those of the whole thin slab at its k-points, surface states and underside included, so they aren't the material's own. Where a molecule has no bound empty level, its LUMO is a state of its box. The dipole is the whole cell's, and is positive where its positive end is on top. Numbers differ from state to state. Positions are those of the reacting atom, its ligands and their bonded neighbours, or of the atoms around a vacancy, with the vacuum along +z.", "each": [{"state": "the starting surface", "formula": "Al₅₆O₇₀F₂₈", "other_starts_relaxed_by_dft_lie_higher_by_eV": [0.2, 0.27, 0.4, 0.97], "bonded_neighbours_Å": {"Al144": "F136 1.73, F149 1.85, F150 1.91, O127 1.89, O125 1.92, O121 1.93"}, "bonds_that_tie_it_to_the_surface_Å": {"Al144": [1.73, 1.85, 1.89, 1.91, 1.92, 1.93]}, "bader_charges_e": {"Al144": 2.62}, "gap_eV": {"r²SCAN+rVV10": 5.84, "HSE06-D3(BJ)": 6.89}, "band_edges_from_the_vacuum_eV": {"r²SCAN+rVV10": {"highest_filled": -8.89, "lowest_empty": -3.05}, "HSE06-D3(BJ)": {"highest_filled": -9.8, "lowest_empty": -2.9}}, "dipole_e_Å": 0.89, "positions_Å": "O121 10.51 3.51 14.92; O125 9.64 1.13 14.73; O127 12.09 1.51 14.76; F136 9.49 2.67 16.96; Al144 10.77 1.96 16.04; F149 10.54 0.27 16.77; F150 12.40 2.51 16.88"}, {"state": "the surface with 1 dmae on its Al atom and 1 F fewer", "formula": "Al₅₆C₄H₁₀NO₇₁F₂₇", "other_starts_relaxed_by_dft_lie_higher_by_eV": [0.1, 0.47, 0.85, 0.94, 2.11, 2.18, 2.22, 2.22], "bonded_neighbours_Å": {"Al144": "F136 1.75, F151 1.96, O154 1.83, O127 1.86, O125 1.94, O121 1.95"}, "bonds_that_tie_it_to_the_surface_Å": {"Al144": [1.75, 1.86, 1.94, 1.95, 1.96]}, "ligands'_bonds_to_metal_atoms_Å": ["dmae: O154–Al144 1.83, O154–Al145 1.91, N157–Al145 2.04"], "rise_from_its_starting_place_Å": 0.0, "bader_charges_e": {"Al144": 2.61, "O154": -1.44, "N157": -1.21, "sum over the ligands": -0.78}, "gap_eV": {"r²SCAN+rVV10": 6.28, "HSE06-D3(BJ)": 7.32}, "band_edges_from_the_vacuum_eV": {"r²SCAN+rVV10": {"highest_filled": -7.51, "lowest_empty": -1.23}, "HSE06-D3(BJ)": {"highest_filled": -8.39, "lowest_empty": -1.06}}, "dipole_e_Å": 2.06, "positions_Å": "O121 10.54 3.49 14.92; O125 9.66 1.13 14.72; O127 12.13 1.46 14.77; F136 9.54 2.62 16.96; Al144 10.85 1.92 16.03; Al145 13.74 1.40 15.81; F151 10.42 0.16 16.79; O154 12.39 2.01 17.02; C155 12.63 2.00 18.42; C156 13.86 1.13 18.62; N157 14.83 1.44 17.54; C158 15.31 2.85 17.65; C159 16.01 0.55 17.66; H160 11.77 1.58 18.95; H161 12.79 3.03 18.77; H162 13.61 0.08 18.54; H163 14.33 1.31 19.60; H164 14.53 3.56 17.38; H165 16.15 2.98 16.97; H166 15.65 3.04 18.67; H167 16.51 0.75 18.61; H168 15.69 -0.49 17.63; H169 16.69 0.76 16.83"}, {"state": "Hdmae", "formula": "C₄H₁₁NO", "bonded_neighbours_Å": {"H1": "O2 0.97"}, "bader_charges_e": {"H1": 0.57, "O2": -1.14, "N5": -1.05}}, {"state": "HF", "formula": "HF", "bonded_neighbours_Å": {"H1": "F2 0.92"}, "bader_charges_e": {"H1": 0.72, "F2": -0.72}}, {"state": "the surface without its Al atom and 3 F", "formula": "Al₅₅O₇₀F₂₅", "other_starts_relaxed_by_dft_lie_higher_by_eV": [0.55, 0.56, 0.66, 0.76, 0.76, 0.93], "bonded_neighbours_Å": {"O125": "Al143 1.69, Al119 1.81, Al106 1.92", "O127": "Al144 1.74, Al113 1.78, Al106 1.87", "O121": "Al141 1.74, Al117 1.78, Al106 1.86", "Al141": "F147 1.64, F134 1.88, O133 1.74, O121 1.74", "Al143": "O125 1.69, O120 1.70, O129 1.71", "F148": "Al144 1.64", "Al119": "O133 1.77, O125 1.81, O88 1.90, O101 1.94, O98 2.00, F136 1.81", "F136": "Al119 1.81, Al110 1.83"}, "gap_eV": {"r²SCAN+rVV10": 5.66, "HSE06-D3(BJ)": 6.65}, "dipole_e_Å": 0.97, "positions_Å": "Al119 8.04 1.61 13.92; O121 10.47 3.60 14.77; O125 9.54 1.13 14.81; O127 12.18 1.55 14.78; F136 6.96 0.37 14.67; Al141 8.96 3.99 15.53; Al143 9.84 -0.53 15.00; F148 13.44 2.67 17.14"}, {"state": "AlF₂(dmae)", "formula": "AlC₄H₁₀NOF₂", "bonded_neighbours_Å": {"Al1": "F3 1.66, F2 1.66, O4 1.73, N7 2.00"}, "bader_charges_e": {"Al1": 2.58, "F2": -0.89, "F3": -0.89, "O4": -1.37, "N7": -1.21}, "homo_lumo_gap_eV": {"r²SCAN+rVV10": 6.07, "HSE06-D3(BJ)": 6.6}, "positions_Å": "Al1 9.17 7.06 7.27; F2 10.31 7.23 6.08; F3 9.66 6.17 8.58; O4 7.51 6.97 6.80; C5 6.80 8.18 6.91; C6 7.79 9.34 7.03; N7 8.90 8.93 7.94; C8 10.07 9.82 7.79; C9 8.46 8.91 9.35; H10 6.13 8.15 7.79; H11 6.17 8.35 6.04; H12 7.33 10.27 7.40; H13 8.24 9.54 6.06; H14 10.87 9.47 8.44; H15 10.42 9.78 6.76; H16 9.81 10.84 8.06; H17 9.28 8.54 9.97; H18 8.17 9.91 9.66; H19 7.62 8.23 9.46"}, {"state": "AlF₃", "formula": "AlF₃", "bonded_neighbours_Å": {"Al1": "F4 1.63, F3 1.63, F2 1.63"}, "bader_charges_e": {"Al1": 2.6, "F4": -0.87}}]}, "run_times": ["r²SCAN+rVV10 relaxation in our DFT code, with the learned potential PET-MAD choosing the steps, 29 runs (150 to 169 atoms): 53 to 509 s each on 16 vCPUs (AMD EPYC, AMD EPYC 9755, Intel Xeon, Intel Xeon 6975P-C).", "r²SCAN+rVV10 single point in our DFT code, with a search for lower electronic states, 28 runs (150 to 169 atoms): 54 to 229 s each on 16 vCPUs (AMD EPYC, AMD EPYC 9755, Intel Xeon, Intel Xeon 6975P-C).", "search for low forms with the learned potential PET-MAD and D3(BJ), 9 runs (150 to 169 atoms): 1,231 to 8,905 s each on 16 vCPUs (AMD EPYC, Intel Xeon).", "search for low forms with the learned potential PET-MAD and D3(BJ), 2 runs (154 atoms): 2,964 to 3,187 s each on 32 vCPUs (AMD EPYC, Intel Xeon).", "rev-vdW-DF2 single point in our DFT code, with a search for lower electronic states, 4 runs (150 to 169 atoms): 95 to 166 s each on 16 vCPUs (AMD EPYC 9755, Intel Xeon).", "RPBE single point in our DFT code, with a search for lower electronic states, 4 runs (150 to 169 atoms): 62 to 89 s each on 16 vCPUs (AMD EPYC 9755, Intel Xeon).", "HSE06-D3(BJ) single point in our DFT code, with a search for lower electronic states, 4 runs (150 to 169 atoms): 13 to 21 s each on one H100.", "ωB97M-V single point in our DFT code, with a search for lower electronic states, 4 runs (150 to 169 atoms): 32 to 36 s each on one H100.", "search for a molecule's low forms with the learned potential OrbMol-v2, 4 runs (2 to 19 atoms): 16 to 59 s each on 8 vCPUs (AMD EPYC).", "r²SCAN+rVV10 relaxation of a molecule in our DFT code, with the learned potential OrbMol-v2 choosing the steps, 4 runs (2 to 19 atoms): 12 to 85 s each on 16 vCPUs (AMD EPYC, Intel Xeon).", "r²SCAN+rVV10 single point of a molecule in our DFT code, with a search for lower electronic states, 4 runs (2 to 19 atoms): 29 to 72 s each on 8 vCPUs (AMD EPYC).", "rev-vdW-DF2 single point of a molecule in our DFT code, with a search for lower electronic states, 4 runs (2 to 19 atoms): 18 to 35 s each on 8 vCPUs (AMD EPYC).", "RPBE single point of a molecule in our DFT code, with a search for lower electronic states, 4 runs (2 to 19 atoms): 9 to 19 s each on 8 vCPUs (AMD EPYC).", "HSE06-D3(BJ) single point of a molecule in our DFT code, with a search for lower electronic states (17 atoms): 17 s on one H200.", "ωB97M-V single point of a molecule in our DFT code, with a search for lower electronic states (17 atoms): 19 s on one H200.", "HSE06-D3(BJ) single point of a molecule in our DFT code, with a search for lower electronic states, 2 runs (2 to 4 atoms): 19 to 20 s each on 8 vCPUs (AMD EPYC).", "ωB97M-V single point of a molecule in our DFT code, with a search for lower electronic states, 2 runs (2 to 4 atoms): 63 to 66 s each on 8 vCPUs (AMD EPYC).", "HSE06-D3(BJ) single point of a molecule in our DFT code, with a search for lower electronic states (19 atoms): 14 s on one H100.", "ωB97M-V single point of a molecule in our DFT code, with a search for lower electronic states (19 atoms): 20 s on one H100."]}